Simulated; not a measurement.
{"formula": "ZnBe3Te4", "space_group": "P-43m", "property": "electronic permittivity and Born charges", "method": {"name": "HSE06 perturbation theory, with the ions held, on the structure from r²SCAN", "program": "dft", "known_error": "In our tests of HSE06 on 19 crystals without moments, the electronic permittivity was typically 2% from the measured one, and at worst 35% too low."}, "notes": ["The indices and the reflectance, at normal incidence, hold well below the gap and above the vibrations, and the polarisability is by Clausius and Mossotti's relation.", "Tensors have x along a and y in the plane of a and b, and a Born tensor is that of the atom at its site's listed position, with a row for each direction of the field.", "The structure's stability wasn't tested in HSE06.", "The values leave out spin–orbit coupling.", "The remaining notes are on the crystal's structure and ground state.", "The gap in r²SCAN is typically 20 to 30% too narrow, by our tests.", "With spin–orbit coupling a gap in r²SCAN is usually too narrow, so it needn't be nearer the real one than the gap without."], "structure": {"cell": {"a": 5.777}, "sites": [["Zn", "1a", 0, 0, 0], ["Be", "3c", 0, 0.5, 0.5], ["Te", "4e", 0.2595, 0.2595, 0.2595]], "relaxed_in": "r²SCAN", "starting_structure": "a calculated one, made by putting other elements into a structure from the Materials Project or the Crystallography Open Database and relaxing it with the learned potential PET-OMat"}, "values": {"electronic_permittivity": 6.93, "refractive_index": 2.63, "principal_refractive_indices": [2.632, 2.632, 2.632], "birefringence": 0.0, "reflectance_below_the_gap": 0.202, "electronic_polarisability_Å3_per_formula_unit": 30.6, "electronic_permittivity_tensor": [[6.93, 0, 0], [0, 6.93, 0], [0, 0, 6.93]], "born_charges_e": [{"site": "Zn", "mean": 1.87}, {"site": "Be", "mean": 1.51, "tensor": [[1.7, 0, 0], [0, 1.42, 0], [0, 0, 1.42]]}, {"site": "Te", "mean": -1.6, "tensor": [[-1.6, 0.04, 0.04], [0.04, -1.6, 0.04], [0.04, 0.04, -1.6]]}]}, "ground_state": {"method": "r²SCAN", "program": "dft", "energy_above_hull_meV_per_atom": 17, "magnetic_order": "none"}, "run_times": {"this_property": ["HSE06 single point (8 atoms, 3×3×3 k-mesh): 8 s on 16 vCPUs (AMD EPYC).", "HSE06 DFPT permittivity and Born charges with their ground state (8 atoms, 3×3×3 k-mesh, 6×6×6 k-mesh for the field's response in a reduced basis, 8×8×8 k-mesh for the sum of the electric susceptibility, 2×2×2 k-mesh for the exact exchange in that response): 4.7 min on 16 vCPUs (AMD EPYC).", "Together these used 77 vCPU-minutes."]}}